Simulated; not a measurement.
{"formula": "InAlP2", "space_group": "P-4m2", "property": "orbital make-up of the electronic states", "method": {"name": "r²SCAN, with Löwdin's projections of the states", "program": "our DFT code", "known_error": "In our tests on 61 crystals, our DFT code and VASP agreed within 0.05 eV on a centre and 1 point on a share nine times in ten, but another choice of orbitals often changes a share by 10 to 60% of itself, and typically moves a centre by 0.1 eV, or by 0.3 for an early metal's d and 0.7 for a metal's p."}, "notes": ["Our DFT code projects the states on free atoms' orbitals, made orthogonal by Löwdin's method, and our own script averages over energy, so counts and shares are approximate.", "A shell's centre is the mean energy of the middle 80% of its filled states, over all its element's atoms, and its marks are the means around their 10% and 90% points. Its count includes its share of the bonds, so a formally empty shell has one too.", "Energies are from the valence-band top, and states are counted down to −17 eV. A shell may have gaps between its marks, so its centre is a mean and needn't be a level. Weight in a distant band can pull a mark far out, and the centre too.", "The shares of the highest filled and the lowest empty state are means over any states that are degenerate with them. Those within 0.3 eV can differ, since a flatter band nearby can outweigh that state.", "The rest of the states lies in shells that aren't named, such as most elements' outer s, or in no orbital, as between the atoms.", "These states are calculated without spin–orbit coupling, which would split In 5p.", "The remaining notes are on the crystal's structure and ground state.", "The gap in r²SCAN is typically 20 to 30% too narrow, by our tests."], "caution": "The crystal's structure or ground state is in some doubt; see the notes after the results.", "values": {"filled_shells": {"In 5s": {"electrons_per_atom": 1.0, "centre_eV": -5.9, "lower_mark_eV": -10.8, "upper_mark_eV": -3.0}, "In 5p": {"electrons_per_atom": 1.7, "centre_eV": null, "lower_mark_eV": null, "upper_mark_eV": -0.9}, "Al 3p": {"electrons_per_atom": 1.7, "centre_eV": null, "lower_mark_eV": null, "upper_mark_eV": -1.6}, "P 3p": {"electrons_per_atom": 3.9, "centre_eV": -2.57, "lower_mark_eV": -5.3, "upper_mark_eV": -0.8}}, "shares_within_0.3_eV_of_the_valence_band_top_percent": {"P 3p": 86, "In 5p": 8, "Al 3p": 2, "the rest": 3}, "shares_within_0.3_eV_of_the_conduction_band_bottom_percent": {"In 5p": 25, "Al 3p": 21, "In 5s": 11, "P 3p": 11, "the rest": 31}, "shares_of_the_highest_filled_state_percent": {"P 3p": 90, "In 5p": 6, "Al 3p": 1, "the rest": 3}, "shares_of_the_lowest_empty_state_percent": {"In 5p": 36, "Al 3p": 27, "the rest": 37}}, "structure": {"cell": {"a": 4.017, "c": 5.693}, "sites": [["In", "1a", 0, 0, 0], ["Al", "1c", 0.5, 0.5, 0.5], ["P", "2g", 0, 0.5, 0.2725]], "relaxed_in": "r²SCAN", "starting_structure": "a calculated one, made by putting other elements into a structure from the Materials Project or the Crystallography Open Database and relaxing it with the learned potential PET-OMat"}, "ground_state": {"method": "r²SCAN", "program": "our DFT code", "energy_above_hull_meV_per_atom": 14, "magnetic_order": "none"}, "notes_on_the_results": {"notes": ["Part of In 5p lies far down, among the s bands, which pull its lower mark down to −10.4 eV, and can pull its centre too, which comes out at −4.11 eV, so neither is given as a value.", "Part of Al 3p lies far down, among the s bands, which pull its lower mark down to −10.4 eV, and can pull its centre too, which comes out at −4.67 eV, so neither is given as a value.", "The remaining notes are on the crystal's structure and ground state.", "Another structure of this formula, one from Alexandria in space group I-42d, lies 14 meV per atom below the crystal."]}, "run_times": {"this_property": ["Our DFT code, r²SCAN single point with density of states (4 atoms, 180 k-points, 1,960-point k-mesh for the density of states): 14 s on 4 vCPUs (AMD EPYC)."]}}